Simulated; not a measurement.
{"formula": "CuPO3", "space_group": "R-3", "property": "Seebeck coefficient against doping and temperature", "of": {"carriers": "electrons"}, "method": {"name": "Boltzmann equation at a constant relaxation time, on r²SCAN's bands with spin–orbit coupling", "program": "The DFT code and BoltzTraP2 26.3.1", "known_error": "In our only tests with gaps over 1 eV in r²SCAN, on three oxides and TiCoSb, whose gaps reach 2.2 eV, it fell short of all 14 measured coefficients, typically by a third. Our checks add no k-points between the lines that a note describes, so a value can occasionally be off by several times what they show, above all where many bands cross near an edge, as in a supercell."}, "notes": ["Each mass is that of one parabolic band with as many electrons and the same conductivity or Seebeck coefficient.", "The values without an axis are for grains of all orientations side by side.", "While one sign of carrier conducts, the coefficient depends on how the relaxation time changes with energy, and not on its length. The second set of values has scattering in proportion to the density of states, which in doped crystals missed measurements by more, nearly always falling short, and sometimes had the wrong sign.", "The highest power factor is sought among the dopings of 10¹⁷ to 10²¹ per cm³ that give the coefficient the carriers' own sign, and leave the Fermi level within 0.5 eV of the gap.", "Doping only moves the Fermi level in the static crystal's bands, which is crude at 10²¹ per cm³. Phonon drag and polarons are left out, and whether the crystal can be so doped or so heated isn't calculated.", "The remaining notes are on the crystal's structure and ground state.", "r²SCAN binds monovalent Cu in oxides too weakly against divalent Cu and the metal, by about 0.1 eV for each Cu atom in our test against measurement. So it makes Cu₂O unstable against CuO and Cu, though the real one is stable.", "r²SCAN puts Cu's and Ag's filled d levels too high, so such a compound's gap is typically 0.8 to 1.5 eV too narrow, and can close."], "values": {"net_doping_per_cm3": [1e+18, 1e+19, 1e+20, 1e+21], "seebeck_coefficient_microvolt_per_K": {"300 K": [-486, -291, -118, -24], "600 K": [-576, -379, -190, -44], "900 K": [-625, -427, -234, -64]}, "seebeck_coefficient_with_scattering_by_density_of_states_microvolt_per_K": {"300 K": [-438, -245, -81, 2], "600 K": [-524, -327, -142, -6], "900 K": [-572, -374, -182, -20]}, "seebeck_coefficient_by_axis_microvolt_per_K": {"a": {"300 K": [-485, -290, -118, -19], "600 K": [-574, -376, -188, -32], "900 K": [-620, -422, -227, -47]}, "c": {"300 K": [-487, -292, -120, -35], "600 K": [-582, -384, -197, -69], "900 K": [-639, -441, -249, -95]}}, "conductivity_over_relaxation_time_1e18_per_ohm_m_s": {"300 K": [0.029, 0.29, 2.8, 20], "600 K": [0.027, 0.27, 2.6, 19], "900 K": [0.024, 0.24, 2.4, 17]}, "conductivity_over_relaxation_time_by_axis_1e18_per_ohm_m_s": {"a": {"300 K": [0.032, 0.32, 3.0, 21], "600 K": [0.029, 0.29, 2.8, 19], "900 K": [0.026, 0.26, 2.5, 16]}, "c": {"300 K": [0.024, 0.23, 2.3, 19], "600 K": [0.022, 0.22, 2.2, 19], "900 K": [0.021, 0.21, 2.1, 18]}}, "fermi_level_above_the_conduction_band_bottom_eV": {"300 K": [-0.08, -0.02, 0.07, 0.33], "600 K": [-0.22, -0.1, 0.04, 0.31], "900 K": [-0.38, -0.2, -0.01, 0.3]}, "conductivity_mass_in_electron_masses": {"300 K": [0.97, 0.98, 1.0, 1.4], "600 K": [1.0, 1.1, 1.1, 1.5], "900 K": [1.2, 1.2, 1.2, 1.7]}, "seebeck_mass_in_electron_masses": {"300 K": [0.94, 0.94, 0.95, 0.8], "600 K": [0.95, 0.95, 0.95, 0.74], "900 K": [0.93, 0.92, 0.92, 0.73]}, "highest_power_factor_over_relaxation_time_1e10_W_per_m_K2_s": {"300 K": 3.9, "600 K": 9.9, "900 K": 15}, "doping_at_that_power_factor_per_cm3": {"300 K": 7e+19, "600 K": 2e+20, "900 K": 2e+20}, "seebeck_coefficient_at_that_power_factor_microvolt_per_K": {"300 K": -138, "600 K": -151, "900 K": -167}, "gap_of_these_bands_eV": 2.23}, "structure": {"cell": {"a": 16.677, "c": 5.736}, "sites": [["Cu", "18f", 0.0237, 0.4109, 0.0196], ["P", "18f", 0.0514, 0.8511, 0.9883], ["O", "18f", 0.0404, 0.8002, 0.7665], ["O", "18f", 0.0422, 0.1541, 0.9279], ["O", "18f", 0.0718, 0.5746, 0.8629]], "relaxed_in": "r²SCAN", "starting_structure": "a calculated one from the Alexandria database"}, "ground_state": {"method": "r²SCAN", "program": "dft", "energy_above_hull_meV_per_atom": 73, "magnetic_order": "none"}, "notes_on_the_results": {"notes": ["The bands have a gap of 2.23 eV, against a gap of 2.24 eV without spin–orbit coupling.", "Within 0.3 eV of their bottom, the conduction bands have minima at Γ (one valley).", "The sums count the calculated bands' states within 1.2 eV of the band edges, with BoltzTraP2's limit on the Fermi function's argument (fd._FD_XMAX) set to 60. For the second set, our script finds the mean squared velocity at each energy in bins of 0.005 meV, on up to eight randomly shifted k-meshes.", "BoltzTraP2 interpolated the bands from 278 k-points that symmetry leaves distinct, and misses further points near the edges by about 1 meV. The crystal's lattice planes lie up to 8.3 Å apart, so each k-point near a band edge was put on a line of 16 across the zone, at right angles to those planes. As a check, the sums were repeated with lines of half as many, with other random shifts. That changes the given tables of Seebeck coefficients and conductivities by 1% or less, with a coefficient's size taken as at least 86 μV/K and at most 500."]}, "run_times": {"this_property": ["r²SCAN+SOC single point with band energies, 2 runs (30 atoms, 28 k-points): 46 s (bands at 22 k-points) and 2.0 min (bands at 81 k-points) on 16 vCPUs (Intel Xeon).", "r²SCAN+SOC single point with band energies, 2 runs (30 atoms, 28 k-points): 3.5 min (bands at 110 k-points) and 4.5 min (bands at 111 k-points) on 16 vCPUs (Intel Xeon).", "BoltzTraP2, band interpolation and Boltzmann transport, 2 runs (30 atoms, 25 bands): 27 s (106 irreducible k-points) and 28 s (278 irreducible k-points) on 4 vCPUs (AMD EPYC).", "BoltzTraP2, band interpolation and search for valleys (30 atoms, 25 bands, 63 irreducible k-points): 2 s on 4 vCPUs (AMD EPYC).", "Together these used 2.9 vCPU-hours."]}}